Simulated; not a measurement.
{"formula": "RhSeF", "space_group": "C2/m", "property": "electric field gradients and quadrupole couplings", "method": {"name": "r²SCAN+rVV10", "program": "dft", "known_error": "In our tests on 74 crystals, 83 quadrupole couplings of various elements lay typically 10% from the measured ones, and within 25% four times in five, though small ones can be far off."}, "notes": ["The gradients are for atoms at rest. Vzz is the tensor's principal value of largest size."], "caution": "Some of these results are doubtful; see the notes after them.", "structure": {"cell": {"a": 11.767, "b": 3.403, "c": 6.071, "beta": 124.5}, "sites": [["Rh", "4i", 0.2513, 0, 0.2438], ["Se", "4i", 0.1229, 0, 0.4379], ["F", "4i", 0.3564, 0, 0.0433]], "relaxed_in": "r²SCAN+rVV10", "starting_structure": "a calculated one, made by putting other elements into a structure from the Materials Project or the Crystallography Open Database and relaxing it with the learned potential PET-OMat"}, "values": {"sites": {"Rh": {"Vzz_1e21_V_per_m2": -1.31, "asymmetry": 0.99}, "Se": {"Vzz_1e21_V_per_m2": -12.1, "asymmetry": 0.62}, "F": {"Vzz_1e21_V_per_m2": -5.17, "asymmetry": 0.51, "Vzz_axis": "at 65° to its shortest bond (to Rh)"}}}, "ground_state": {"method": "r²SCAN+rVV10", "program": "dft", "energy_above_hull_meV_per_atom": 27, "magnetic_order": "none"}, "notes_on_the_results": {"notes": ["By Löwdin's projections, F's p orbital along the axis of Vzz holds 1.92 electrons, and the two across it 1.86 each on average. These counts move charge from anions to cations, so they compare only between sites with like neighbours, and to about 0.03 electron. In our tests an imbalance of under 0.2 electron followed the gradient poorly.", "Where the asymmetry is near 1, Vzz's sign and axis say little.", "The remaining notes are on the crystal's structure and ground state.", "The crystal lies 27 meV per atom above another structure of this formula, one from OQMD in space group P3m1.", "In our tests on compounds of Rh, Ir, Pd, Pt or Au with oxygen or a halogen, so narrow a gap in r²SCAN+rVV10 was typically 45 to 65% narrower than HSE06's, which may itself be too wide."]}, "run_times": {"this_property": ["r²SCAN+rVV10 single point with electric field gradients (6 atoms, 384 k-points): 17 s on 4 vCPUs (AMD EPYC).", "r²SCAN+rVV10 single point (6 atoms, 384 k-points): 20 s on 4 vCPUs (AMD EPYC).", "Together these used 2.5 vCPU-minutes."]}}